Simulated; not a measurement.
{"formula": "Tb5V2O12", "space_group": "P-1", "property": "relaxed structure and formation energy", "method": {"name": "r²SCAN+U (U = 1 eV on V)", "program": "our DFT code", "known_error": "On oxides and halides with a U in our tests, it missed measured formation enthalpies by 0.03 eV per atom and volumes by 1% on average. Its competing phases and elements may have used any of our builds. Put on one zero, their energies agreed within 0.13 meV per atom in nine of ten, but about one magnetic run in fifty ended in another state."}, "notes": ["A learned potential took the relaxation's first steps, and DFT finished it. No distortion of lower symmetry was looked for, except any that an order of spins or orbitals brings, so the crystal may be unstable against one.", "The hull is built from a list of measured and predicted phases of these elements, in the same method. Most of those were relaxed by a learned potential and then loosely by DFT, which in a few left the potential's cell as it was.", "The energies of the metals with a U, and of O₂, F₂ and Cl₂, each have a shift that is fitted to measured formation enthalpies.", "A label such as Tb1 counts that element's sites, in the structure's order.", "The formation energy is relative to hcp Tb (taken without spin, though weak 5d moments would lower that metal by about 20 meV per atom in r²SCAN with 4f frozen), V's fitted energy and O₂'s fitted energy.", "Tb is calculated as trivalent, with its 4f electrons held in the core, so their moment and levels are left out. Its PAW file is pslibrary's, regenerated with an added f projector that was set by agreement with VASP.", "Holding 4f in the core leaves false steps in formation energy from one lanthanide to the next. In our tests against measurement, and relative to La₂O₃, the sesquioxides in plain r²SCAN are bound too weakly by 0.4 eV for each Pr, 0.25 for Nd and 0.1 for Sm, and too strongly by up to 0.1 for Tb to Er and 0.2 for Tm. Gd's and Lu's, with 4f in the valence, are 0.15 and 0.2 too weak on that scale. The steps are smaller in alloys. The energy above the hull mostly cancels these steps. A frozen 4f shell overstates the lanthanides' contraction. In our r²SCAN tests against measured cells, insulators' volumes were typically 2% too large with Pr or Nd and 1 to 2% too small with Dy to Tm, against 0.5% too large with Y, La or Lu. Tb's filled 4f level can really lie above the anions' bands, and narrow the gap greatly. Tb₂O₃'s measured optical gap is 3.8 eV (quoted by Gillen et al., arXiv:1208.0503), while in our test HSE06 gave 5.1 with Tb's 4f shell frozen.", "Its gap is called direct or indirect in the zone of the magnetic cell, which is twice as large as the crystal's primitive cell and folds its bands.", "In our tests on six oxides and oxyhalides of Ti or V with one d electron, the gap in r²SCAN with a U was 0.1 to 0.7 eV too narrow in three, but about 0.8 too wide in the three whose measured gaps are only 0.1 to 0.2 eV.", "r²SCAN+U can choose the wrong magnetic order, or give one to a crystal that really has none.", "A U can give moments to a compound with one d electron that really has none, as it does the metal SrVO₃, and VO₂, whose ions really pair."], "caution": "Some of these results are doubtful; see the notes after them.", "values": {"formation_energy_eV_per_atom": -3.523, "energy_above_hull_meV_per_atom": 9, "band_gap_eV": 1.02, "gap_is_direct": true, "least_direct_gap_eV": 1.02, "density_g_per_cm3": 7.38, "volume_Å3_per_atom": 12.89, "magnetic_order_without_4f_moments": "antiferromagnetic", "kind_of_order_is_decided_in_this_method": true, "net_moment_without_4f_moments_μB_per_formula_unit": 0.0, "dimensions_of_bonding": 3, "is_polar": false, "nearest_neighbours_Å": {"V–O": 1.79, "Tb–O": 2.28}, "neighbours": {"Tb1": "6 O (4 at 2.30 and 2 at 2.31 Å) [TbO₆ octahedron, angles 78 to 102°]", "Tb2 and Tb3": "7 O at 2.28 to 2.44 Å", "V": "6 O at 1.79 to 2.21 Å [VO₆ octahedron, uneven bonds, angles 81 to 101°]", "O1": "2 V at 1.79 and 2.02 Å (91° apart) and 1 Tb at 2.31 Å", "O2 and O4": "4 Tb at 2.28 to 2.32 Å", "O3 and O5": "1 V at 1.84 Å and 3 Tb at 2.31 to 2.44 Å", "O6": "2 V at 1.86 and 2.21 Å and 2 Tb at 2.30 and 2.32 Å"}, "shortest_distances_of_other_pairs_Å": {"V–V": 2.71, "Tb–V": 3.23, "Tb–Tb": 3.47}, "lowest_mixture_of_other_formulas": [{"formula": "TbVO4", "space_group": "I4_1/amd", "share_of_atoms": 0.474, "formation_energy_eV_per_atom": -3.238, "structure_is_from": "the Materials Project"}, {"formula": "Tb2O3", "space_group": "Ia-3", "share_of_atoms": 0.395, "formation_energy_eV_per_atom": -3.96, "structure_is_from": "the Materials Project"}, {"formula": "TbVO3", "space_group": "Pnma", "share_of_atoms": 0.132, "formation_energy_eV_per_atom": -3.304, "structure_is_from": "the Materials Project"}], "energy_above_that_mixture_meV_per_atom": 9}, "structure": {"cell": {"a": 5.781, "b": 6.727, "c": 7.304, "alpha": 105.62, "beta": 90.28, "gamma": 115.29}, "sites": [["Tb", "1a", 0, 0, 0], ["Tb", "2i", 0.3069, 0.6183, 0.6685], ["Tb", "2i", 0.3084, 0.6131, 0.1419], ["V", "2i", 0.2327, 0.0003, 0.4771], ["O", "2i", 0.0036, 0.0022, 0.684], ["O", "2i", 0.0948, 0.6904, 0.9212], ["O", "2i", 0.102, 0.6868, 0.4254], ["O", "2i", 0.4049, 0.3073, 0.0764], ["O", "2i", 0.4149, 0.3147, 0.5799], ["O", "2i", 0.4846, 0.0004, 0.319]], "relaxed_in": "r²SCAN+U (U = 1 eV on V)", "before_relaxation": {"source": "a calculated one from the Alexandria database", "space_group": "C2/m", "cell": {"a": 12.286, "b": 5.809, "c": 7.371, "beta": 107.5}, "sites": [["Tb", "2a", 0, 0, 0], ["Tb", "4i", 0.3062, 0, 0.142], ["Tb", "4i", 0.3105, 0, 0.6696], ["V", "4h", 0, 0.2329, 0.5], ["O", "4i", 0.0007, 0, 0.6853], ["O", "4i", 0.5, 0, 0.3234], ["O", "8j", 0.1539, 0.2506, 0.0766], ["O", "8j", 0.159, 0.2573, 0.5789]]}}, "notes_on_the_results": {"notes": ["The crystal's relaxation began in space group C2/m with 19 atoms in the primitive cell, and didn't keep that symmetry.", "Through its 6 O, Tb1 shares edges with 2 Tb, and corners with 8 Tb (Tb–O–Tb 123°) and 4 V. Through its 7 O, Tb2 shares edges with 6 Tb and 2 V, and corners with 3 Tb and 2 V. Through its 7 O, Tb3 shares edges with 7 Tb and 2 V, and corners with 3 Tb. Through its 6 O, V shares edges with 4 Tb and 2 V, and corners with 4 Tb.", "Another structure of this formula, one from Alexandria in space group C2/m, lies 2 meV per atom above the crystal, which counts as a tie, and has nearly the same volume.", "The pattern of the opposed spins is in doubt, since the order that was lowest in rougher runs seems to lack a change of structure by which the ground state gained.", "Occupations of the d shells' natural orbitals, out of 1 for each spin, with U = 1 eV on V: V, majority 0.63, 0.38, 0.33, 0.27, 0.24 and minority 0.36, 0.33, 0.24, 0.22, 0.17."]}, "run_times": {"relaxation_and_ground_state": ["The learned potential PET-OMat, first guess at the structure, which DFT may not use (19 atoms): 7 s on 4 vCPUs (AMD EPYC).", "Our DFT code, r²SCAN+U single point, 25 runs: from 9 s (19 atoms, 50 k-points, light settings) to 4.3 min (38 atoms, 32 k-points, spin-polarised, light settings) on 4 vCPUs, summing to 25 min.", "Our DFT code, r²SCAN+U single point, 5 runs (spin-polarised): from 16 s (19 atoms, 48 k-points) to 85 s (38 atoms, 200 k-points) on 16 vCPUs, summing to 3.4 min.", "Our DFT code, r²SCAN+U single point, 6 runs (spin-polarised): from 3 s (19 atoms, 48 k-points) to 6 s (19 atoms, 400 k-points) on one H100 GPU, summing to 28 s.", "Our DFT code, r²SCAN+U search for the lowest filling of the orbitals (19 atoms, 15 k-points, spin-polarised, light settings): 2.5 min on 4 vCPUs (Intel Xeon).", "Our DFT code, r²SCAN+U relaxation, 4 runs (spin-polarised): from 37 s (19 atoms, 100 k-points, 6 steps) to 98 s (38 atoms, 90 k-points, 6 steps) on 16 vCPUs (Intel Xeon), summing to 4.7 min.", "Our DFT code, r²SCAN+U single point with band energies, 2 runs (38 atoms, 200 k-points, spin-polarised): 3.6 min (bands at 67 k-points) and 5.3 min (bands at 108 k-points) on 16 vCPUs (Intel Xeon).", "Together these used 6.4 vCPU-hours and 28 s of an H100."]}}